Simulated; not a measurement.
{"step": "cyclo[CH2CH2CHCHCH]* → CpH* + H*", "abbreviations": {"CpH": "cyclopentadiene, C5H6"}, "face": "η₂-CuAl(001)", "about": "Part of a network of reactions for the thermal atomic layer deposition of CuAl on itself. The slab was cut from the crystal at rev-vdW-DF2's lattice (a = 12.064, b = 4.085, c = 6.914 Å), and is 11.3 Å thick, with its lowest 70% of atoms held and Al and Cu outermost. That cell is monoclinic, with β = 124.9°. In rev-vdW-DF2 it had the lowest surface energy of 43 endings of 6 low-index faces that aren't polar, each in its smallest cell, at chemical potentials midway between those of the film's equilibria with its two neighbouring solids. In rev-vdW-DF2's tests of this slab with Cl, CO and an adatom, a finer k-mesh than the energies' moved an energy of adsorption by up to 0.02 eV (1.6%), a wider cell (where the site was the same) by 0.01 eV (1.1%), and more held layers by 0.05 eV (3.6%), where the percentages are of those energies' mean size. The film is taken to be this form of the crystal, though it may grow in another, or be amorphous.", "method": "Plane-wave PAW DFT in our DFT code. rev-vdW-DF2 made the structures and vibrations, from starts that learned potentials proposed, and r²SCAN+rVV10, optB88-vdW and RPBE are single points on those structures. optB88-vdW is close kin to rev-vdW-DF2, so their agreement shows little, and RPBE has no dispersion, so it binds large fragments too weakly. A star marks what is adsorbed. Each fragment is alone in its cell on a clean face, where a film that grows is crowded and rough. Energies are electronic, with no zero-point energy unless they say so. The slab is Al60Cu55, with its lowest 80 atoms held, in a cell of 1.23 nm² by 30 Å, with a dipole correction. Its k-mesh is 2×2 shifted for structures and 3×3 shifted for energies, which are extrapolated from a Gaussian smearing of 0.2 eV. Each energy had a search for lower electronic states. rev-vdW-DF2's also tested for a magnet, and the other methods have spin only where it found one. Wavenumbers are with the slab held still, so by the reduced mass the stretch of a bond to one of its atoms is too low, by up to about half where that atom is much the lighter. Reactants and products are each at their lowest found, and apart, from runs that aren't among those timed here. Atoms count as bonded within 1.22 times the sum of their covalent radii plus 0.1 Å, and hollows of different stacking aren't told apart.", "search": "The learned potential PET-MAD began 18 scans and 40 guesses with the bonds half made, and refined the lowest, which it also tried at 24 other places. Another learned potential climbed from 32 copies of the lowest tops. DFT tried 3 of the lowest paths, and a lower one may exist. Moves between sites and conformers are taken to be faster than the step. One calculator jumped between all these structures, which is the likely cause of any warning on its trajectory's energy.", "known_errors": ["Against 15 barriers of small molecules on Ru, Rh, Ir and NiAl, derived from measurements (three are those of functionals that match molecular beams, one of them RPBE), the mean absolute error was 0.41 eV (46% of the mean size) in rev-vdW-DF2, 0.50 (55%) in r²SCAN+rVV10, 0.35 (39%) in optB88-vdW and 0.16 (18%) in RPBE. On average rev-vdW-DF2 put the 7 from the gas 0.56 eV (77%) too low, the 5 splittings on the surface 0.29 eV (31%) too low and the 3 recombinations 0.28 eV (22%) too high. In rev-vdW-DF2, 29 differences between them of over 0.2 eV (0.87 on average) were 58% off, and 86% had the right sign. So rev-vdW-DF2 missed our pass mark (0.2 eV and 25%, with differences under 50% off and 85% right in sign). RPBE met it. Trends between faces are barely tested. No measured case had a halogen, a precursor or a large ligand, or was on Mo or a silicide.", "A random 162 steps were searched again on PET-MAD alone, about three times as hard and from another seed. In rev-vdW-DF2 its top was over 0.1 eV lower (about 14% of a typical barrier) in 24, and that much higher in 11. Only 10 of the lower ones were converged saddles that lead to the products, and those were at most 0.5 eV lower.", "As a test of the program alone, VASP made r²SCAN+rVV10 single points on the same structures for 1099 steps of smaller fragments without spin. Its barriers differed from our DFT code's by a mean 0.004 eV (0.6% of their mean size), and by at most 0.03."], "outcome": "The top is a saddle that was converged on DFT's forces, with a negative curvature along its mode. DFT relaxations from its two sides gave the structures before and after it. Those could stop at 0.05 eV/Å, so either may be a shelf and no true minimum.", "top_above_the_reactants_eV": {"rev-vdW-DF2": 1.12, "r²SCAN+rVV10": 1.13, "optB88-vdW": 1.17, "RPBE": 1.2, "range": "0.08 eV, 7% of their mean size (0.05 eV without RPBE)"}, "reaction_energy_eV": {"rev-vdW-DF2": 0.17, "r²SCAN+rVV10": 0.11, "optB88-vdW": 0.15, "RPBE": 0.21, "range": "0.10 eV, 62% of their mean size (0.06 eV without RPBE)", "signs": "agree"}, "rates": {"about": "By transition-state theory, at kT/h over the highest in free energy of the top and the two sides, with no tunnelling, diffusion or count of equivalent paths. Where two fragments meet, a constant is per site, and is to be multiplied by both coverages. The adsorbate's atoms vibrate harmonically on a rigid slab, with imaginary modes and those under 50 cm⁻¹ raised to that, which understates the entropy of what is loosely bound.", "°C": [200, 300, 400], "forward": {"rev-vdW-DF2_zero_point_change_to_the_top_eV": -0.18, "rev-vdW-DF2_prefactor_over_the_top_at_300_°C_per_s": "8.4e+12", "log10_rate_constant_per_s": {"rev-vdW-DF2": [2.8, 4.7, 6.0], "r²SCAN+rVV10": [2.7, 4.6, 5.9], "optB88-vdW": [2.3, 4.2, 5.6], "RPBE": [1.9, 3.9, 5.3], "range": [0.9, 0.8, 0.7], "range_without_RPBE": [0.5, 0.5, 0.4]}}, "backward": {"rev-vdW-DF2_zero_point_change_to_the_top_eV": -0.06, "rev-vdW-DF2_prefactor_over_the_top_at_300_°C_per_s": "4.1e+12", "log10_rate_constant_per_s": {"rev-vdW-DF2": [3.0, 4.7, 5.9], "r²SCAN+rVV10": [2.4, 4.2, 5.5], "optB88-vdW": [2.3, 4.1, 5.4], "RPBE": [2.6, 4.4, 5.6], "range": [0.7, 0.6, 0.5], "range_without_RPBE": [0.7, 0.6, 0.5]}}}, "in_rev-vdW-DF2": {"apart": {"cyclo[CH2CH2CHCHCH]*": "C to 1 Al (×3)", "CpH*": "C to 1 Al (×4)", "H*": "H to 1 Al"}, "along_the_path": {"before": {"eV_against_the_top_on_the_structures_mesh": -1.13, "parting_C5–H7_Å": 1.11, "bonded": "C to 1 Al (×3)"}, "top": {"eV_against_the_top_on_the_structures_mesh": 0.0, "parting_C5–H7_Å": 1.88, "bonded": "C to 1 Al (×3); H to 1 Cu"}, "after": {"eV_against_the_top_on_the_structures_mesh": -0.25, "parting_C5–H7_Å": 2.93, "bonded": "C to 1 Al (×2); H to 1 Al and 1 Cu"}}, "at_the_top": {"bonds_to_the_slab_Å": {"C1–Al(s)": [2.03], "C3–Al(s)": [2.27], "H7–Cu(s)": [1.58], "C11–Al(s)": [2.05]}, "own_bonds_Å": {"C1–C3": 1.52, "C3–C5": 1.4, "C5–C8": 1.5, "C1–C11": 1.56, "C8–C11": 1.55}, "bader_charge_e": -1.74, "bader_charges_e": {"C1": -0.57, "C3": -0.38, "C5": -0.06, "C8": 0.04, "C11": -0.57}, "work_function_eV": {"clean": 4.09, "with_it": 3.88}, "d_band_centre_of_the_bonded_atoms_when_clean_eV": -3.45, "largest_move_of_a_slab_atom_Å": 0.45, "wavenumbers_cm-1": "381i 104 151 188 250 303 384 465 547 549 676 715 734 833 853 883 895 948 970 988 1019 1048 1107 1147 1184 1240 1284 1363 1406 1496 2824 2837 2942 2944 3023 3068", "structure_Å": "C1 0.00 0.00 1.94; H2 0.37 0.68 2.73; C3 0.59 -1.38 2.19; H4 1.66 -1.51 2.42; C5 -0.38 -2.22 2.74; H6 -0.16 -3.19 3.19; H7 -1.18 -3.17 1.33; C8 -1.64 -1.46 3.03; H9 -2.56 -2.05 2.92; H10 -1.58 -1.15 4.09; C11 -1.54 -0.23 2.09; H12 -2.02 0.66 2.53; Al(s) 0.57 0.86 0.19; Al(s) 0.75 -2.58 0.26; Cu(s) -1.69 -2.97 -0.15; Al(s) -2.50 -0.58 0.31"}}, "run_times": ["a search for a fragment's poses with the learned potential PET-MAD (127 atoms): 728 s on 16 vCPUs (AMD EPYC).", "a search for a step's saddles with the learned potential PET-MAD (127 atoms): 1,761 s on 16 vCPUs (AMD EPYC).", "rev-vdW-DF2 search for a saddle and its ends in our DFT code, with the learned potential PET-MAD choosing the steps (127 atoms): 2,578 s on 16 vCPUs (Intel Xeon).", "rev-vdW-DF2 relaxation of a slab in our DFT code (115 atoms): 109 s on 16 vCPUs (Intel Xeon).", "rev-vdW-DF2 single point on a slab in our DFT code, with a search for lower electronic states, 3 runs (115 to 127 atoms): 36 to 521 s each on 16 vCPUs (AMD EPYC).", "r²SCAN+rVV10 single point on a slab in our DFT code, with a search for lower electronic states, 2 runs (115 to 127 atoms): 228 to 264 s each on 16 vCPUs (AMD EPYC).", "optB88-vdW single point on a slab in our DFT code, with a search for lower electronic states, 2 runs (115 to 127 atoms): 92 to 135 s each on 16 vCPUs (AMD EPYC, Intel Xeon).", "RPBE single point on a slab in our DFT code, with a search for lower electronic states, 2 runs (115 to 127 atoms): 54 to 85 s each on 16 vCPUs (AMD EPYC).", "searches for saddles and their ends with a learned potential, and not DFT (127 atoms): 15 s on one shared H100.", "rev-vdW-DF2 force constants of an adsorbate by finite differences in our DFT code, 2 runs (127 atoms): 1,004 to 1,219 s each on 16 vCPUs (AMD EPYC)."]}